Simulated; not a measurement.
{"formula": "Mn2Am3Sb3O14", "space_group": "R-3m", "property": "relaxed structure and formation energy", "method": {"name": "r²SCAN+U (U = 1.7 eV on Mn)", "program": "dft", "known_error": "On oxides and halides with a U in our tests, it missed measured formation enthalpies by 0.03 eV per atom and volumes by 1% on average."}, "notes": ["DFT took every step of the relaxation. No distortion of lower symmetry was looked for, except any that an order of spins or orbitals brings, so the crystal may be unstable against one.", "The values with spin–orbit coupling rest on a further run, with no atom moved and the spins started along c. All the others leave it out. With Pa to Cm we haven't tested the coupling's effect on the formation energy against measurement, and it can differ much between functionals and between programs.", "The hull is built from a list of measured and predicted phases of these elements, in the same method. Most of those were relaxed by a learned potential and then loosely by DFT, which in a few left the potential's cell as it was.", "The energies of the metals with a U, and of O₂, F₂ and Cl₂, each have a shift that is fitted to measured formation enthalpies.", "The density takes Am's mass number as 243.", "A label such as Mn1 counts that element's sites, in the structure's order.", "Our list of phases has no other structure of this formula, so none was compared.", "Nearly all the compounds of Am from which the hull is built are copies of like elements' compounds, so a missing competing phase is likelier than usual.", "A partly filled 5f shell has several states in r²SCAN, and a calculation can end in one that is up to 0.1 eV per atom above the lowest, with another gap and another ranking of the magnetic orders. In our tests against measurement, r²SCAN bound trivalent americium too weakly, by about 0.8 eV for each Am atom, and tetravalent by 0.4. So it can make americium divalent where it really isn't.", "The moments on americium are the spins alone, without the orbital moment. In trivalent americium, the usual kind, the orbital moment cancels the spin, so americium may really have no moment.", "Americium has no stable isotope, so this crystal is radioactive.", "Its two gaps alone don't show whether spin–orbit coupling has inverted the bands.", "With spin–orbit coupling a gap in r²SCAN+U is usually too narrow, unless the bands are inverted, so it needn't be nearer the real one than the gap without.", "r²SCAN+U can choose the wrong magnetic order, or give one to a crystal that really has none."], "values": {"formation_energy_eV_per_atom": -2.422, "energy_above_hull_meV_per_atom": 0, "band_gap_eV": 0.55, "gap_is_direct": false, "least_direct_gap_eV": 0.65, "density_g_per_cm3": 8.34, "volume_Å3_per_atom": 12.92, "magnetic_order": "ferrimagnetic", "kind_of_order_is_decided_in_this_method": true, "net_moment_μB_per_formula_unit": 18.0, "formation_energy_with_spin_orbit_eV_per_atom": -2.433, "band_gap_with_spin_orbit_eV": 0.31, "dimensions_of_bonding": 3, "is_polar": false, "nearest_neighbours_Å": {"Sb–O": 1.95, "Mn–O": 2.04, "Am–O": 2.34}, "neighbours": {"Mn1": "8 O (2 at 2.04 and 6 at 2.62 Å, the nearest two 180° apart)", "Mn2": "6 O at 2.18 Å [MnO₆ octahedron, angles 79 to 101°]", "Am": "8 O (2 at 2.34, 4 at 2.49 and 2 at 2.64 Å) [distorted AmO₈ cube]", "Sb": "6 O (2 at 1.95 and 4 at 2.01 Å) [SbO₆ octahedron, angles 84 to 96°]", "O1": "1 Mn at 2.04 Å and 3 Am at 2.34 Å", "O2": "2 Sb at 2.01 Å (138° apart), 1 Mn at 2.62 Å and 1 Am at 2.64 Å", "O3": "1 Sb at 1.95 Å, 1 Mn at 2.18 Å (Sb–O–Mn 124°) and 2 Am at 2.49 Å"}, "shortest_distances_of_other_pairs_Å": {"Mn–Am": 3.64, "Mn–Sb": 3.64, "Am–Sb": 3.64, "Am–Am": 3.74, "Sb–Sb": 3.74}, "lowest_mixture_of_other_formulas": [{"formula": "AmSbO4", "space_group": "P2_1/c", "share_of_atoms": 0.455, "formation_energy_eV_per_atom": -2.45, "structure_is_by_analogy": true}, {"formula": "MnAm2SbO7", "space_group": "Imma", "share_of_atoms": 0.333, "formation_energy_eV_per_atom": -2.595, "structure_is_by_analogy": true}, {"formula": "Mn3O4", "space_group": "I4_1/amd", "share_of_atoms": 0.106, "formation_energy_eV_per_atom": -2.061}, {"formula": "MnSb2O4", "space_group": "P4_2/mbc", "share_of_atoms": 0.106, "formation_energy_eV_per_atom": -1.671, "structure_is_from": "the Materials Project"}], "energy_above_that_mixture_meV_per_atom": -47}, "structure": {"cell": {"a": 7.484, "c": 17.581}, "sites": [["Mn", "3a", 0, 0, 0], ["Mn", "3b", 0, 0, 0.5], ["Am", "9d", 0.5, 0, 0.5], ["Sb", "9e", 0.5, 0, 0], ["O", "6c", 0, 0, 0.1158], ["O", "18h", 0.133, 0.867, 0.6854], ["O", "18h", 0.1491, 0.8509, 0.4433]], "relaxed_in": "r²SCAN+U (U = 1.7 eV on Mn)", "before_relaxation": {"source": "a guess, made by putting other elements into another crystal's structure, with its cell estimated from like compounds, by learned potentials and a fit to DFT's volumes", "space_group": "R-3m", "cell": {"a": 7.466, "c": 17.523}, "sites": [["Mn", "3a", 0, 0, 0], ["Mn", "3b", 0, 0, 0.5], ["Am", "9d", 0.5, 0, 0.5], ["Sb", "9e", 0.5, 0, 0], ["O", "6c", 0, 0, 0.1172], ["O", "18h", 0.1344, 0.8656, 0.6873], ["O", "18h", 0.1495, 0.8505, 0.4438]]}}, "notes_on_the_results": {"notes": ["Through its 8 O, Mn1 shares edges with 6 Am and 6 Sb. Through its 6 O, Mn2 shares edges with 6 Am, and corners with 6 Sb. Through its 8 O, Am shares edges with 4 Mn, 4 Am and 4 Sb. Through its 6 O, Sb shares edges with 2 Mn and 4 Am, and corners with 2 Mn and 4 Sb (Sb–O–Sb 138°).", "The formation energy is relative to Mn's fitted energy, distorted double hcp Am (antiferromagnetic in r²SCAN, unlike the real metal), rhombohedral Sb and O₂'s fitted energy.", "The relaxed crystal is itself among the listed phases, one built by analogy with a form of Pr₃Mn₂Sb₃O₁₄.", "Occupations of the d shells' natural orbitals, out of 1 for each spin, with U = 1.7 eV on Mn: Mn1, majority 1.00 × 4, 0.97 and minority 0.11, 0.04 × 2, 0.03 × 2; Mn2, majority 1.00 × 2, 0.99, 0.98 × 2 and minority 0.09 × 2, 0.03 × 2, 0.02.", "The band gap is indirect, from the zone-boundary point k = (0, 0, 1.5) to the zone-boundary point k = (0.5, 0, 0.5). Both edges of the gap belong to the majority spin. The least direct gap within one spin lies at a point near k = (0.28, 0, 0.44). r²SCAN puts the filled 5f levels of americium too high and the empty ones too low, so the real gap may be much wider than r²SCAN's, as it was by 1.5 to 2 eV in our tests of three dioxides. Here k is in the reciprocal axes of the conventional cell."]}, "run_times": {"relaxation_and_ground_state": ["r²SCAN+U single point, 6 runs (22 atoms, spin-polarised): from 63 s (4×4×4 k-mesh, light settings) to 95 s (50 k-points) on 4 vCPUs (Intel Xeon), summing to 7.8 min.", "r²SCAN+U single point, 11 runs (spin-polarised): from 21 s (22 atoms, 4×4×4 k-mesh, light settings) to 80 s (44 atoms, 98 k-points) on 16 vCPUs, summing to 7.3 min.", "r²SCAN+U search for the lowest filling of the orbitals (22 atoms, 2×2×2 k-mesh, spin-polarised, light settings): 1.9 min on 4 vCPUs (Intel Xeon).", "r²SCAN+U relaxation (22 atoms, 4×4×4 k-mesh, spin-polarised, 7 steps): 61 s on 16 vCPUs (AMD EPYC).", "r²SCAN+U single point with band energies, 3 runs (22 atoms, spin-polarised): from 27 s (50 k-points, bands at 18 k-points) to 65 s (196 k-points, bands at 60 k-points) on 16 vCPUs (Intel Xeon), summing to 2.5 min.", "r²SCAN+U+SOC single point with band energies, 2 runs (22 atoms, 50 k-points): 3.0 min (bands at 18 k-points) and 4.8 min (with a search for the band edges over many further k-points) on 16 vCPUs (Intel Xeon).", "Together these used 5.6 vCPU-hours."]}}